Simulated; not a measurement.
{"material": "HfSi on Cd₂SeTe(001)", "family": "semiconductors under one contact", "design": {"semiconductor": "Cd2SeTe", "face": "(001)", "contact": "HfSi"}, "name": "HfSi on Cd₂SeTe(001)", "semiconductor": "Cd2SeTe", "semiconductor_face": "(001)", "contact": "HfSi", "contact_structure": "FeB type", "contact_space_group": "Pnma", "spin": "none, so any magnetic order is left out", "terminating_element": null, "segregated_element": null, "method": "Periodic cells of alternating semiconductor and contact, each with two interfaces and its own orientation of the contact, which takes the strain. The learned potential PET-MAD chose each cell's endings and arrangement. Our DFT code then relaxed all but the semiconductor's middle in r²SCAN (PAW, 480 eV). A barrier joins r²SCAN's Fermi level to the bulk's HSE06 band edges through the electrostatic potential in that middle, with spin–orbit coupling in the valence edge. It and the interface energy are means of the cell's two interfaces. The interface energy is against the bulk semiconductor and the strained contact, whose strain energy is the learned potential's, at the chemical potentials given, which are in the middle of any range that is left free, and against the pure element for any added atoms. That with no reservoir has each cell at the potentials that favour it least, of those that the two crystals allow with the difference between the two mixed elements held as given. A relaxation has settled once its forces are under 0.12 eV/Å and the next step promises under 0.03 eV, or once they are under 0.35 eV/Å and two steps have gained under 0.03 eV.", "check_against_measurements": {"summary": "The calculated electron barriers were compared with 84 published values, for cleanly laid metals and a few silicides on 16 semiconductors, and their difference between two semiconductors under one contact was 0.42 eV off (root mean square), or 0.38 eV without two partly finished cases. Diamond, SiC, GaN and ZnO were then set aside, as their barriers had been 0.6 to 1.2 eV off in separate checks of changing the contact, and on the other eleven it was 0.30 eV off, against 0.58 eV for predicting none, with barriers that were 0.16 eV too low on average, and nearly 0.4 eV on ZnS, ZnTe and CdTe. The difference between two contacts on one III–V crystal was worse than predicting none, and so was that between two nitrides or other such compounds on Si or Ge. On Ge, counting a later comparison, six of the seven contacts that were calculated under 0.35 eV measure 0.49 to 0.60. The ordered alloys, InAs, GaSb, AlSb, AlP, BP, BAs, BeTe, CdSe, the polar faces of CdS, compound contacts on any of these but Si and Ge, hole barriers, interface energies and the effect of changing the face are unchecked.", "properties": {"electron barrier": {"bar": "missed, with an error in a change of 0.42 eV, against a bar of 0.40 and 1.50 for predicting no change, once two partly finished cases are counted", "least_change_taken_as_resolved": "0.45 eV"}}, "failed": {"a barrier's change between two contacts on one III–V crystal": "an error in a change of 0.22 eV, against a bar of 0.40 and 0.17 for predicting no change", "a barrier's change between two nitrides or other such compounds on Si or Ge": "an error in a change of 0.36 eV, against a bar of 0.40 and 0.26 for predicting no change"}}, "notes": ["every interface is clean and at 0 K; the search lets the outer 3 to 4 Å of each crystal mix, which for a reactive metal can take up most or all of the contact, as that may be only 11 Å thick", "the search is short and can miss the lowest arrangement, and the barriers have no image lowering or band bending", "the k-mesh is shifted to leave out the zone's centre, so states at a band's very edge aren't sampled; a negative barrier means that the Fermi level lies in the band, and its size is rough", "VASP supplied the band edges' small steps from the k-mesh to the true extrema, and the spin–orbit shift", "the two mixed elements' chemical potentials differ as the energies of formation of CdSe and CdTe do, or as nearly as the contact allows", "Cd₂SeTe is an ordered crystal, which stands for the alloy with equal parts", "a parent compound's calculated gap is 0.2 to 0.4 eV too narrow, so this crystal's is probably narrower than the real alloy's"], "caution": "Some of these results are doubtful; see the notes after them.", "electron_barrier_eV": 0.23, "hole_barrier_eV": 0.87, "hse06_band_gap_eV": 1.1, "interface_energy_J_per_m2": 0.69, "interface_energy_with_no_reservoir_J_per_m2": 1.38, "values_are": "means over the cells", "cells_without_a_result": 0, "barrier_standard_error_eV": 0.22, "barrier_standard_error_is": "from the difference between a cell's two interfaces", "chemical_potentials_against_the_elements_eV": {"Cd": -0.55, "Se": -0.95, "Te": -0.55, "Hf": -0.86, "Si": -0.86}, "cells": [{"contact_face": "(100)", "contact_strains_percent": [6.6, -3.7], "area_angstrom2": 101.3, "formula": "Cd40Hf39Se26Si30Te22", "electron_barrier_eV": 0.32, "hole_barrier_eV": 0.77, "interface_energy_J_per_m2": 0.43, "rough_electron_barriers_at_the_semiconductors_upper_and_lower_faces_from_the_field_in_its_middle_eV": [-0.11, 0.76], "depth_of_the_deepest_atom_whose_bonding_differs_from_the_bulks_angstrom": 4.5, "k_mesh": [4, 2, 1], "largest_force_eV_per_angstrom": 0.07, "relaxation_settled": true, "thickest_mixed_layer_angstrom": 0.0, "contact_atoms": 69, "contact_atoms_over_3.6_angstrom_from_the_semiconductors": 48, "structure_from_the_learned_potential": {"lattice_angstrom": [[4.5, 4.501, 0.0], [-13.501, 9.002, 0.0], [-3.872, 2.881, 40.03]], "species": ["Si", "Si", "Si", "Si", "Si", "Si", "Si", "Si", "Si", "Si", "Hf", "Hf", "Hf", "Hf", "Hf", "Hf", "Hf", "Hf", "Hf", "Hf", "Se", "Se", "Se", "Te", "Cd", "Se", "Se", "Se", "Cd", "Cd", "Cd", "Cd", "Te", "Te", "Te", "Te", "Te", "Cd", "Cd", "Cd", "Cd", "Cd", "Se", "Se", "Se", "Se", "Se", "Cd", "Cd", "Cd", "Cd", "Cd", "Te", "Te", "Te", "Te", "Te", "Cd", "Cd", "Cd", "Cd", "Cd", "Se", "Se", "Se", "Se", "Se", "Cd", "Cd", "Cd", "Cd", "Cd", "Te", "Te", "Te", "Te", "Te", "Cd", "Cd", "Cd", "Cd", "Cd", "Se", "Se", "Se", "Se", "Se", "Cd", "Cd", "Cd", "Cd", "Cd", "Te", "Te", "Te", "Te", "Te", "Cd", "Cd", "Cd", "Cd", "Cd", "Se", "Te", "Se", "Se", "Se", "Se", "Hf", "Hf", "Hf", "Hf", "Hf", "Hf", "Hf", "Hf", "Hf", "Si", "Si", "Si", "Si", "Si", "Si", "Si", "Si", "Si", "Si", "Hf", "Hf", "Hf", "Hf", "Hf", "Hf", "Hf", "Hf", "Hf", "Hf", "Si", "Si", "Si", "Si", "Si", "Si", "Si", "Si", "Si", "Si", "Hf", "Hf", "Hf", "Hf", "Hf", "Hf", "Hf", "Hf", "Hf", "Hf"], "cartesian_positions_angstrom": [[-0.265, 5.617, -18.3], [-6.553, 8.348, -18.294], [-5.68, 4.743, -18.271], [-7.432, 11.97, -18.271], [0.626, 2.027, -18.253], [-1.282, 3.57, -17.654], [-8.455, 9.894, -17.636], [4.142, 4.458, -17.629], [-7.568, 6.297, -17.632], [-2.192, 7.198, -17.604], [-3.881, 3.188, -16.915], [1.525, 4.077, -16.87], [-5.627, 10.403, -16.874], [-4.777, 6.806, -16.85], [-11.058, 9.537, -16.832], [-1.603, 5.376, -15.741], [-7.868, 8.146, -15.715], [-2.578, 9.047, -15.689], [-0.86, 1.77, -15.691], [-8.693, 11.692, -15.63], [0.996, 5.928, -14.983], [-10.572, 7.688, -14.935], [-5.205, 8.622, -14.905], [-4.306, 4.936, -14.672], [1.833, 2.346, -14.228], [-0.947, 3.635, -13.815], [3.82, 4.318, -13.822], [-8.448, 9.826, -13.764], [-7.039, 6.323, -13.155], [-2.422, 7.266, -13.139], [-6.946, 11.101, -11.891], [-2.176, 2.29, -11.797], [-4.648, 6.782, -11.242], [-0.28, 6.738, -11.04], [0.413, 2.136, -10.905], [-8.896, 6.762, -10.958], [-9.401, 11.339, -10.71], [-4.532, 4.585, -9.412], [-4.487, 8.895, -9.363], [-0.021, 4.444, -9.329], [-8.948, 9.051, -9.228], [-13.46, 9.027, -9.086], [-11.183, 8.984, -7.71], [-6.755, 4.497, -7.846], [-6.692, 8.991, -7.8], [2.187, 4.534, -7.762], [-2.3, 4.498, -7.866], [-6.75, 11.252, -6.324], [-2.25, 6.751, -6.324], [-6.75, 6.751, -6.324], [-11.251, 11.252, -6.324], [-2.25, 2.25, -6.324], [-9.0, 6.751, -4.631], [0.0, 6.751, -4.631], [-4.5, 6.751, -4.631], [-9.0, 11.252, -4.631], [0.0, 2.25, -4.631], [-9.0, 9.002, -2.94], [-4.5, 4.501, -2.94], [-4.5, 9.002, -2.94], [0.0, 0.0, -2.94], [0.0, 4.501, -2.94], [-11.251, 9.002, -1.47], [-6.75, 4.501, -1.47], [-6.75, 9.002, -1.47], [2.25, 4.501, -1.47], [-2.25, 4.501, -1.47], [-6.75, 11.252, 0.0], [-2.25, 6.751, 0.0], [-6.75, 6.751, 0.0], [-11.251, 11.252, 0.0], [-2.25, 2.25, 0.0], [-9.0, 6.751, 1.693], [0.0, 6.751, 1.693], [-4.5, 6.751, 1.693], [-9.0, 11.252, 1.693], [0.0, 2.25, 1.693], [-9.0, 9.002, 3.384], [-4.5, 4.501, 3.384], [-4.5, 9.002, 3.384], [0.0, 0.0, 3.384], [0.0, 4.501, 3.384], [-11.251, 9.002, 4.854], [-6.75, 4.501, 4.854], [-6.75, 9.002, 4.854], [2.25, 4.501, 4.854], [-2.25, 4.501, 4.854], [-6.75, 11.252, 6.324], [-2.25, 6.751, 6.324], [-6.75, 6.751, 6.324], [-11.251, 11.252, 6.324], [-2.25, 2.25, 6.324], [-8.993, 6.518, 7.988], [-0.021, 6.765, 7.909], [-4.502, 6.842, 8.217], [-9.029, 10.947, 8.138], [0.03, 2.249, 7.98], [4.379, 4.351, 9.402], [0.286, 4.512, 9.517], [-4.78, 4.5, 9.599], [-9.482, 7.895, 10.386], [-4.684, 8.97, 10.255], [2.31, 5.594, 10.832], [-0.932, 7.25, 11.752], [-6.779, 6.212, 12.011], [-7.467, 9.852, 12.05], [-12.632, 8.952, 12.052], [-0.139, 3.525, 12.111], [-4.839, 10.368, 12.855], [-10.007, 9.309, 12.954], [-2.701, 2.937, 12.908], [2.587, 4.063, 12.98], [-6.06, 4.486, 13.934], [-6.979, 8.001, 13.978], [-7.833, 11.619, 14.022], [0.326, 1.7, 14.047], [-0.523, 5.323, 14.036], [-3.189, 5.0, 14.591], [-4.142, 8.491, 14.646], [-10.39, 11.198, 14.788], [-9.516, 7.601, 14.849], [2.232, 5.816, 14.877], [-4.189, 2.933, 15.379], [-5.152, 6.479, 15.397], [-6.04, 10.052, 15.439], [-11.405, 9.159, 15.465], [1.198, 3.772, 15.465], [3.949, 4.236, 16.352], [-1.468, 3.39, 16.325], [-2.344, 6.981, 16.291], [-7.79, 6.032, 16.332], [-8.673, 9.644, 16.356], [-10.913, 7.395, 17.409], [1.697, 2.008, 17.401], [0.784, 5.642, 17.377], [-4.601, 4.73, 17.357], [-5.506, 8.292, 17.375], [-9.194, 11.416, 18.322], [-1.091, 1.536, 18.295], [-2.005, 5.138, 18.281], [-2.899, 8.706, 18.292], [-8.29, 7.801, 18.308], [-12.661, 8.975, 18.888], [-0.059, 3.592, 18.869], [-0.96, 7.188, 18.856], [-6.364, 6.263, 18.88], [-7.26, 9.859, 18.883], [2.554, 4.003, 19.796], [-2.848, 3.097, 19.795], [-3.748, 6.663, 19.793], [-4.654, 10.273, 19.798], [-10.047, 9.375, 19.797], [-7.785, 11.637, 20.845], [0.316, 1.756, 20.836], [-0.599, 5.34, 20.844], [-5.999, 4.409, 20.845], [-6.896, 8.042, 20.844]]}, "structure_relaxed_in_r2scan": {"lattice_angstrom": [[4.5, 4.501, 0.0], [-13.501, 9.002, 0.0], [-3.863, 2.872, 40.038]], "species": ["Si", "Si", "Si", "Si", "Si", "Si", "Si", "Si", "Si", "Si", "Hf", "Hf", "Hf", "Hf", "Hf", "Hf", "Hf", "Hf", "Hf", "Hf", "Se", "Se", "Se", "Te", "Cd", "Se", "Se", "Se", "Cd", "Cd", "Cd", "Cd", "Te", "Te", "Te", "Te", "Te", "Cd", "Cd", "Cd", "Cd", "Cd", "Se", "Se", "Se", "Se", "Se", "Cd", "Cd", "Cd", "Cd", "Cd", "Te", "Te", "Te", "Te", "Te", "Cd", "Cd", "Cd", "Cd", "Cd", "Se", "Se", "Se", "Se", "Se", "Cd", "Cd", "Cd", "Cd", "Cd", "Te", "Te", "Te", "Te", "Te", "Cd", "Cd", "Cd", "Cd", "Cd", "Se", "Se", "Se", "Se", "Se", "Cd", "Cd", "Cd", "Cd", "Cd", "Te", "Te", "Te", "Te", "Te", "Cd", "Cd", "Cd", "Cd", "Cd", "Se", "Te", "Se", "Se", "Se", "Se", "Hf", "Hf", "Hf", "Hf", "Hf", "Hf", "Hf", "Hf", "Hf", "Si", "Si", "Si", "Si", "Si", "Si", "Si", "Si", "Si", "Si", "Hf", "Hf", "Hf", "Hf", "Hf", "Hf", "Hf", "Hf", "Hf", "Hf", "Si", "Si", "Si", "Si", "Si", "Si", "Si", "Si", "Si", "Si", "Hf", "Hf", "Hf", "Hf", "Hf", "Hf", "Hf", "Hf", "Hf", "Hf"], "cartesian_positions_angstrom": [[-0.309, 5.627, -18.355], [-6.556, 8.345, -18.337], [-5.691, 4.732, -18.319], [-7.444, 11.96, -18.317], [0.598, 2.022, -18.315], [-1.315, 3.571, -17.662], [-8.466, 9.897, -17.624], [4.124, 4.458, -17.629], [-7.565, 6.3, -17.63], [-2.196, 7.183, -17.614], [-3.897, 3.184, -16.957], [1.487, 4.075, -16.964], [-5.629, 10.406, -16.923], [-4.776, 6.81, -16.895], [-11.093, 9.559, -16.89], [-1.569, 5.36, -15.736], [-7.866, 8.164, -15.703], [-2.579, 9.03, -15.703], [-0.906, 1.775, -15.673], [-8.642, 11.69, -15.592], [1.019, 5.892, -15.041], [-10.556, 7.723, -14.992], [-5.197, 8.627, -14.951], [-4.293, 4.938, -14.72], [1.834, 2.426, -14.222], [-0.927, 3.608, -13.802], [3.921, 4.334, -13.8], [-8.431, 9.83, -13.74], [-7.076, 6.322, -13.177], [-2.424, 7.299, -13.156], [-6.946, 11.09, -11.854], [-2.149, 2.27, -11.743], [-4.645, 6.772, -11.236], [-0.263, 6.726, -11.035], [0.429, 2.148, -10.844], [-8.896, 6.765, -10.933], [-9.391, 11.334, -10.662], [-4.531, 4.58, -9.406], [-4.475, 8.885, -9.354], [-0.026, 4.458, -9.284], [-8.939, 9.045, -9.181], [-13.464, 9.028, -9.046], [-11.18, 8.981, -7.688], [-6.746, 4.497, -7.831], [-6.672, 8.987, -7.779], [2.188, 4.536, -7.734], [-2.306, 4.501, -7.842], [-6.75, 11.252, -6.324], [-2.25, 6.751, -6.324], [-6.75, 6.751, -6.324], [-11.251, 11.252, -6.324], [-2.25, 2.25, -6.324], [-9.0, 6.751, -4.631], [0.0, 6.751, -4.631], [-4.5, 6.751, -4.631], [-9.0, 11.252, -4.631], [0.0, 2.25, -4.631], [-9.0, 9.002, -2.94], [-4.5, 4.501, -2.94], [-4.5, 9.002, -2.94], [0.0, 0.0, -2.94], [0.0, 4.501, -2.94], [-11.251, 9.002, -1.47], [-6.75, 4.501, -1.47], [-6.75, 9.002, -1.47], [2.25, 4.501, -1.47], [-2.25, 4.501, -1.47], [-6.75, 11.252, 0.0], [-2.25, 6.751, 0.0], [-6.75, 6.751, 0.0], [-11.251, 11.252, 0.0], [-2.25, 2.25, 0.0], [-9.0, 6.751, 1.693], [0.0, 6.751, 1.693], [-4.5, 6.751, 1.693], [-9.0, 11.252, 1.693], [0.0, 2.25, 1.693], [-9.0, 9.002, 3.384], [-4.5, 4.501, 3.384], [-4.5, 9.002, 3.384], [0.0, 0.0, 3.384], [0.0, 4.501, 3.384], [-11.251, 9.002, 4.854], [-6.75, 4.501, 4.854], [-6.75, 9.002, 4.854], [2.25, 4.501, 4.854], [-2.25, 4.501, 4.854], [-6.75, 11.252, 6.324], [-2.25, 6.751, 6.324], [-6.75, 6.751, 6.324], [-11.251, 11.252, 6.324], [-2.25, 2.25, 6.324], [-8.99, 6.498, 7.961], [-0.026, 6.743, 7.902], [-4.5, 6.863, 8.203], [-9.035, 10.95, 8.138], [0.033, 2.251, 7.982], [4.367, 4.347, 9.431], [0.283, 4.504, 9.552], [-4.881, 4.502, 9.512], [-9.468, 7.823, 10.377], [-4.707, 8.923, 10.305], [2.316, 5.61, 10.805], [-0.86, 7.301, 11.773], [-6.796, 6.206, 12.04], [-7.499, 9.832, 12.093], [-12.658, 8.921, 12.098], [-0.12, 3.542, 12.167], [-4.864, 10.392, 12.849], [-10.028, 9.255, 12.953], [-2.67, 2.928, 12.919], [2.571, 4.113, 12.975], [-6.043, 4.505, 13.972], [-6.965, 7.984, 14.017], [-7.81, 11.593, 14.088], [0.324, 1.701, 14.099], [-0.548, 5.352, 14.093], [-3.217, 5.015, 14.611], [-4.143, 8.49, 14.667], [-10.398, 11.2, 14.782], [-9.504, 7.583, 14.869], [2.231, 5.83, 14.905], [-4.167, 2.946, 15.428], [-5.132, 6.498, 15.427], [-6.042, 10.039, 15.493], [-11.408, 9.161, 15.503], [1.206, 3.773, 15.5], [3.955, 4.243, 16.346], [-1.446, 3.397, 16.328], [-2.327, 6.999, 16.288], [-7.762, 6.045, 16.344], [-8.68, 9.652, 16.353], [-10.92, 7.394, 17.446], [1.7, 2.011, 17.438], [0.789, 5.642, 17.416], [-4.605, 4.737, 17.402], [-5.505, 8.285, 17.433], [-9.202, 11.42, 18.306], [-1.097, 1.542, 18.285], [-2.01, 5.143, 18.267], [-2.912, 8.712, 18.277], [-8.31, 7.806, 18.294], [-12.652, 8.968, 18.906], [-0.043, 3.584, 18.886], [-0.952, 7.178, 18.878], [-6.358, 6.247, 18.91], [-7.256, 9.849, 18.902], [2.557, 4.001, 19.766], [-2.852, 3.089, 19.764], [-3.758, 6.656, 19.754], [-4.66, 10.264, 19.752], [-10.05, 9.374, 19.766], [-7.781, 11.628, 20.847], [0.32, 1.748, 20.847], [-0.601, 5.318, 20.858], [-6.02, 4.396, 20.858], [-6.913, 8.025, 20.848]]}}, {"contact_face": "(001)", "contact_strains_percent": [3.6, -5.7], "area_angstrom2": 101.3, "formula": "Cd40Hf50Se25Si47Te20", "electron_barrier_eV": 0.13, "hole_barrier_eV": 0.96, "interface_energy_J_per_m2": 0.95, "k_mesh": [4, 4, 1], "largest_force_eV_per_angstrom": 0.073, "relaxation_settled": true, "thickest_mixed_layer_angstrom": 0.2, "contact_atoms": 97, "contact_atoms_over_3.6_angstrom_from_the_semiconductors": 70, "structure_from_the_learned_potential": {"lattice_angstrom": [[-9.0, 4.501, 0.0], [-4.5, -9.002, 0.0], [-1.293, -3.741, 42.851]], "species": ["Hf", "Hf", "Hf", "Hf", "Si", "Si", "Si", "Si", "Si", "Si", "Si", "Si", "Hf", "Hf", "Hf", "Hf", "Hf", "Hf", "Hf", "Hf", "Si", "Si", "Si", "Si", "Se", "Se", "Se", "Hf", "Hf", "Se", "Cd", "Cd", "Se", "Cd", "Cd", "Cd", "Te", "Te", "Te", "Te", "Te", "Cd", "Cd", "Cd", "Cd", "Cd", "Se", "Se", "Se", "Se", "Se", "Cd", "Cd", "Cd", "Cd", "Cd", "Te", "Te", "Te", "Te", "Te", "Cd", "Cd", "Cd", "Cd", "Cd", "Se", "Se", "Se", "Se", "Se", "Cd", "Cd", "Cd", "Cd", "Cd", "Te", "Te", "Te", "Te", "Te", "Cd", "Cd", "Cd", "Cd", "Cd", "Se", "Se", "Se", "Se", "Se", "Cd", "Cd", "Cd", "Cd", "Cd", "Te", "Te", "Te", "Te", "Te", "Cd", "Cd", "Cd", "Cd", "Cd", "Se", "Se", "Se", "Se", "Se", "Si", "Si", "Si", "Hf", "Hf", "Hf", "Hf", "Si", "Hf", "Si", "Hf", "Hf", "Si", "Si", "Hf", "Si", "Si", "Si", "Si", "Hf", "Hf", "Hf", "Hf", "Hf", "Hf", "Hf", "Hf", "Si", "Si", "Si", "Si", "Si", "Si", "Si", "Si", "Hf", "Hf", "Hf", "Hf", "Hf", "Hf", "Hf", "Hf", "Si", "Si", "Si", "Si", "Si", "Si", "Si", "Si", "Hf", "Hf", "Hf", "Hf", "Hf", "Hf", "Hf", "Hf", "Si", "Si", "Si", "Si", "Si", "Si", "Si", "Si", "Hf", "Hf", "Hf", "Hf"], "cartesian_positions_angstrom": [[-3.913, -0.992, -18.402], [-5.083, 2.384, -18.394], [-2.82, -4.367, -18.389], [-10.729, -3.247, -18.39], [-1.466, -2.05, -18.33], [-7.109, -7.658, -18.314], [-9.373, -0.937, -18.273], [-8.267, -4.299, -18.237], [-5.978, 0.167, -17.177], [-4.863, -3.169, -17.123], [-11.624, -5.422, -17.113], [-3.759, -6.522, -17.108], [-8.428, 1.253, -17.069], [-0.58, 0.137, -17.052], [-7.306, -2.117, -17.022], [-6.199, -5.483, -17.012], [-2.38, -2.34, -15.869], [-3.504, 1.01, -15.85], [-10.34, -1.241, -15.782], [-9.239, -4.646, -15.69], [-6.028, 1.974, -15.696], [-11.679, -3.535, -15.658], [-4.91, -1.324, -15.631], [-3.818, -4.613, -15.548], [-8.26, -2.422, -14.595], [-9.401, 0.914, -14.544], [-7.17, -5.836, -14.483], [-8.028, 3.238, -14.44], [-4.689, -6.833, -14.401], [-1.548, -0.2, -14.386], [-5.603, 0.343, -13.589], [-3.674, -2.766, -13.316], [-10.493, -4.868, -13.156], [-11.093, -2.091, -12.853], [-7.052, -1.358, -12.033], [-6.621, 1.885, -11.465], [-4.662, -6.764, -11.432], [-9.279, 2.346, -11.117], [-8.467, -6.867, -10.858], [-4.631, -2.306, -10.8], [-9.293, -2.148, -10.7], [-4.458, -8.935, -9.449], [-4.558, -4.721, -9.391], [-8.982, -4.613, -9.254], [-9.118, 0.216, -9.188], [-4.381, 0.034, -9.101], [-11.282, -4.498, -7.855], [-11.381, 0.001, -7.796], [-6.72, -4.519, -7.8], [-6.771, 0.017, -7.832], [-2.095, -0.006, -7.761], [-6.75, 2.25, -6.324], [-11.251, -2.25, -6.324], [-6.75, -6.751, -6.324], [-6.75, -2.25, -6.324], [-2.25, -2.25, -6.324], [-4.5, 2.25, -4.631], [-9.0, -2.25, -4.631], [-4.5, -6.751, -4.631], [-4.5, -2.25, -4.631], [-9.0, 2.25, -4.631], [-9.0, -4.501, -2.94], [-9.0, 0.0, -2.94], [-4.5, -4.501, -2.94], [-4.5, 0.0, -2.94], [0.0, 0.0, -2.94], [-11.251, -4.501, -1.47], [-11.251, 0.0, -1.47], [-6.75, -4.501, -1.47], [-6.75, 0.0, -1.47], [-2.25, 0.0, -1.47], [-6.75, 2.25, 0.0], [-11.251, -2.25, 0.0], [-6.75, -6.751, 0.0], [-6.75, -2.25, 0.0], [-2.25, -2.25, 0.0], [-4.5, 2.25, 1.693], [-9.0, -2.25, 1.693], [-4.5, -6.751, 1.693], [-4.5, -2.25, 1.693], [-9.0, 2.25, 1.693], [-9.0, -4.501, 3.384], [-9.0, 0.0, 3.384], [-4.5, -4.501, 3.384], [-4.5, 0.0, 3.384], [0.0, 0.0, 3.384], [-11.251, -4.501, 4.854], [-11.251, 0.0, 4.854], [-6.75, -4.501, 4.854], [-6.75, 0.0, 4.854], [-2.25, 0.0, 4.854], [-6.75, 2.25, 6.324], [-11.251, -2.25, 6.324], [-6.75, -6.751, 6.324], [-6.75, -2.25, 6.324], [-2.25, -2.25, 6.324], [-4.495, 2.183, 8.167], [-9.003, -2.475, 8.052], [-4.483, -6.755, 7.99], [-4.519, -2.142, 8.086], [-8.996, 2.375, 7.929], [-12.421, -4.447, 9.5], [-9.278, -0.027, 9.273], [-4.39, -4.49, 9.564], [-9.777, -4.686, 9.989], [-4.42, -0.012, 9.959], [-2.236, -3.87, 11.026], [-6.232, -5.049, 11.488], [-7.338, -1.645, 11.489], [-5.183, -8.509, 11.518], [-8.25, 1.755, 11.551], [-9.591, -6.156, 12.483], [-4.008, -0.61, 12.51], [-10.778, -2.805, 12.484], [-1.488, -1.736, 12.644], [-9.39, -0.476, 12.678], [-7.11, -7.227, 12.736], [-8.227, -3.805, 12.739], [-3.862, -2.497, 13.922], [-4.087, -8.078, 13.922], [-5.02, 0.971, 13.958], [-6.321, -1.356, 13.945], [-5.266, -4.749, 13.965], [-10.64, -4.644, 13.963], [-2.778, -5.725, 13.969], [-7.445, 2.029, 13.967], [-0.536, -1.288, 15.138], [-6.152, -6.924, 15.183], [-7.282, -3.527, 15.182], [-8.406, -0.167, 15.163], [-3.002, -0.248, 15.277], [-8.599, -5.852, 15.285], [-1.863, -3.609, 15.284], [-9.756, -2.476, 15.3], [-5.919, 0.667, 16.542], [-4.798, -2.7, 16.537], [-11.546, -4.964, 16.543], [-3.678, -6.101, 16.554], [-7.268, -1.652, 16.646], [-6.144, -5.033, 16.645], [-8.4, 1.718, 16.636], [-5.017, -8.423, 16.634], [-3.892, -0.529, 17.825], [-2.77, -3.91, 17.816], [-9.515, -6.158, 17.828], [-10.645, -2.786, 17.832], [-7.052, -7.218, 17.922], [-1.433, -1.59, 17.915], [-8.181, -3.836, 17.926], [-9.307, -0.462, 17.922], [-6.364, -1.357, 19.181], [-5.239, -4.734, 19.178], [-7.496, 2.016, 19.178], [-4.118, -8.111, 19.178], [-5.033, 0.964, 19.283], [-3.904, -2.412, 19.273], [-10.658, -4.667, 19.282], [-2.78, -5.788, 19.277], [-6.156, -6.913, 20.456], [-0.534, -1.285, 20.454], [-7.278, -3.541, 20.452], [-8.406, -0.165, 20.455], [-2.997, -0.232, 20.563], [-1.866, -3.607, 20.551], [-8.621, -5.862, 20.567], [-9.742, -2.487, 20.557], [-5.941, 0.664, 21.821], [-4.802, -2.704, 21.811], [-11.559, -4.974, 21.819], [-3.674, -6.092, 21.807], [-7.267, -1.663, 21.908], [-6.133, -5.032, 21.91], [-8.404, 1.716, 21.909], [-5.017, -8.407, 21.914], [-3.906, -0.512, 23.107], [-2.764, -3.902, 23.08], [-9.529, -6.172, 23.113], [-10.643, -2.802, 23.087], [-7.057, -7.207, 23.186], [-1.44, -1.577, 23.195], [-8.184, -3.853, 23.162], [-9.305, -0.472, 23.189]]}, "structure_relaxed_in_r2scan": {"lattice_angstrom": [[-9.0, 4.501, 0.0], [-4.5, -9.002, 0.0], [-1.309, -3.753, 42.891]], "species": ["Hf", "Hf", "Hf", "Hf", "Si", "Si", "Si", "Si", "Si", "Si", "Si", "Si", "Hf", "Hf", "Hf", "Hf", "Hf", "Hf", "Hf", "Hf", "Si", "Si", "Si", "Si", "Se", "Se", "Se", "Hf", "Hf", "Se", "Cd", "Cd", "Se", "Cd", "Cd", "Cd", "Te", "Te", "Te", "Te", "Te", "Cd", "Cd", "Cd", "Cd", "Cd", "Se", "Se", "Se", "Se", "Se", "Cd", "Cd", "Cd", "Cd", "Cd", "Te", "Te", "Te", "Te", "Te", "Cd", "Cd", "Cd", "Cd", "Cd", "Se", "Se", "Se", "Se", "Se", "Cd", "Cd", "Cd", "Cd", "Cd", "Te", "Te", "Te", "Te", "Te", "Cd", "Cd", "Cd", "Cd", "Cd", "Se", "Se", "Se", "Se", "Se", "Cd", "Cd", "Cd", "Cd", "Cd", "Te", "Te", "Te", "Te", "Te", "Cd", "Cd", "Cd", "Cd", "Cd", "Se", "Se", "Se", "Se", "Se", "Si", "Si", "Si", "Hf", "Hf", "Hf", "Hf", "Si", "Hf", "Si", "Hf", "Hf", "Si", "Si", "Hf", "Si", "Si", "Si", "Si", "Hf", "Hf", "Hf", "Hf", "Hf", "Hf", "Hf", "Hf", "Si", "Si", "Si", "Si", "Si", "Si", "Si", "Si", "Hf", "Hf", "Hf", "Hf", "Hf", "Hf", "Hf", "Hf", "Si", "Si", "Si", "Si", "Si", "Si", "Si", "Si", "Hf", "Hf", "Hf", "Hf", "Hf", "Hf", "Hf", "Hf", "Si", "Si", "Si", "Si", "Si", "Si", "Si", "Si", "Hf", "Hf", "Hf", "Hf"], "cartesian_positions_angstrom": [[-3.899, -0.975, -18.428], [-5.068, 2.393, -18.427], [-2.816, -4.357, -18.418], [-10.731, -3.235, -18.426], [-1.463, -2.047, -18.326], [-7.103, -7.643, -18.346], [-9.371, -0.932, -18.255], [-8.265, -4.285, -18.232], [-5.971, 0.166, -17.206], [-4.863, -3.161, -17.116], [-11.622, -5.419, -17.169], [-3.769, -6.505, -17.146], [-8.41, 1.258, -17.097], [-0.574, 0.151, -17.112], [-7.299, -2.108, -17.036], [-6.198, -5.468, -17.05], [-2.372, -2.332, -15.883], [-3.468, 1.037, -15.883], [-10.352, -1.244, -15.763], [-9.25, -4.632, -15.688], [-6.001, 1.978, -15.736], [-11.679, -3.533, -15.7], [-4.911, -1.303, -15.644], [-3.818, -4.599, -15.563], [-8.243, -2.429, -14.585], [-9.39, 0.931, -14.558], [-7.164, -5.844, -14.478], [-7.988, 3.244, -14.487], [-4.652, -6.817, -14.397], [-1.52, -0.201, -14.413], [-5.698, 0.33, -13.642], [-3.576, -2.75, -13.285], [-10.557, -4.859, -13.082], [-11.083, -2.001, -12.83], [-7.065, -1.376, -12.01], [-6.638, 1.876, -11.472], [-4.675, -6.77, -11.382], [-9.318, 2.303, -11.064], [-8.472, -6.889, -10.835], [-4.634, -2.298, -10.784], [-9.293, -2.162, -10.642], [-4.462, -8.947, -9.447], [-4.57, -4.713, -9.371], [-8.986, -4.643, -9.241], [-9.118, 0.205, -9.144], [-4.383, 0.023, -9.078], [-11.29, -4.5, -7.839], [-11.393, -0.002, -7.767], [-6.728, -4.519, -7.778], [-6.767, 0.014, -7.797], [-2.094, -0.008, -7.739], [-6.75, 2.25, -6.324], [-11.251, -2.25, -6.324], [-6.75, -6.751, -6.324], [-6.75, -2.25, -6.324], [-2.25, -2.25, -6.324], [-4.5, 2.25, -4.631], [-9.0, -2.25, -4.631], [-4.5, -6.751, -4.631], [-4.5, -2.25, -4.631], [-9.0, 2.25, -4.631], [-9.0, -4.501, -2.94], [-9.0, 0.0, -2.94], [-4.5, -4.501, -2.94], [-4.5, 0.0, -2.94], [0.0, 0.0, -2.94], [-11.251, -4.501, -1.47], [-11.251, 0.0, -1.47], [-6.75, -4.501, -1.47], [-6.75, 0.0, -1.47], [-2.25, 0.0, -1.47], [-6.75, 2.25, 0.0], [-11.251, -2.25, 0.0], [-6.75, -6.751, 0.0], [-6.75, -2.25, 0.0], [-2.25, -2.25, 0.0], [-4.5, 2.25, 1.693], [-9.0, -2.25, 1.693], [-4.5, -6.751, 1.693], [-4.5, -2.25, 1.693], [-9.0, 2.25, 1.693], [-9.0, -4.501, 3.384], [-9.0, 0.0, 3.384], [-4.5, -4.501, 3.384], [-4.5, 0.0, 3.384], [0.0, 0.0, 3.384], [-11.251, -4.501, 4.854], [-11.251, 0.0, 4.854], [-6.75, -4.501, 4.854], [-6.75, 0.0, 4.854], [-2.25, 0.0, 4.854], [-6.75, 2.25, 6.324], [-11.251, -2.25, 6.324], [-6.75, -6.751, 6.324], [-6.75, -2.25, 6.324], [-2.25, -2.25, 6.324], [-4.476, 2.15, 8.142], [-8.997, -2.486, 8.036], [-4.486, -6.73, 7.985], [-4.521, -2.169, 8.064], [-8.997, 2.358, 7.906], [-12.497, -4.46, 9.468], [-9.24, -0.043, 9.29], [-4.402, -4.486, 9.618], [-9.867, -4.784, 9.987], [-4.422, -0.039, 9.947], [-2.212, -3.84, 10.977], [-6.256, -5.04, 11.494], [-7.328, -1.655, 11.487], [-5.165, -8.487, 11.533], [-8.258, 1.765, 11.527], [-9.632, -6.156, 12.502], [-4.047, -0.614, 12.49], [-10.808, -2.806, 12.506], [-1.463, -1.727, 12.633], [-9.373, -0.472, 12.664], [-7.095, -7.218, 12.756], [-8.224, -3.772, 12.758], [-3.883, -2.49, 13.892], [-4.087, -8.068, 13.958], [-5.028, 0.976, 13.966], [-6.33, -1.351, 13.977], [-5.269, -4.748, 13.988], [-10.645, -4.635, 13.998], [-2.781, -5.733, 13.974], [-7.446, 2.029, 13.973], [-0.54, -1.288, 15.133], [-6.16, -6.923, 15.192], [-7.285, -3.521, 15.203], [-8.413, -0.163, 15.156], [-3.008, -0.246, 15.265], [-8.602, -5.844, 15.299], [-1.891, -3.609, 15.275], [-9.761, -2.472, 15.319], [-5.902, 0.678, 16.563], [-4.795, -2.695, 16.565], [-11.535, -4.958, 16.572], [-3.675, -6.094, 16.587], [-7.268, -1.639, 16.668], [-6.143, -5.032, 16.671], [-8.394, 1.721, 16.646], [-5.017, -8.423, 16.651], [-3.879, -0.521, 17.817], [-2.758, -3.902, 17.816], [-9.502, -6.151, 17.838], [-10.633, -2.782, 17.839], [-7.052, -7.22, 17.938], [-1.431, -1.59, 17.928], [-8.182, -3.83, 17.943], [-9.31, -0.454, 17.934], [-6.378, -1.355, 19.195], [-5.252, -4.735, 19.189], [-7.504, 2.016, 19.194], [-4.129, -8.117, 19.19], [-5.043, 0.96, 19.3], [-3.918, -2.411, 19.289], [-10.668, -4.67, 19.307], [-2.794, -5.79, 19.299], [-6.162, -6.914, 20.46], [-0.543, -1.289, 20.457], [-7.289, -3.543, 20.455], [-8.42, -0.165, 20.457], [-3.004, -0.232, 20.564], [-1.881, -3.607, 20.559], [-8.627, -5.865, 20.577], [-9.754, -2.49, 20.567], [-5.938, 0.675, 21.849], [-4.794, -2.694, 21.834], [-11.552, -4.976, 21.854], [-3.665, -6.098, 21.841], [-7.253, -1.653, 21.921], [-6.112, -5.023, 21.925], [-8.397, 1.719, 21.923], [-5.005, -8.406, 21.928], [-3.901, -0.492, 23.106], [-2.76, -3.911, 23.088], [-9.513, -6.163, 23.133], [-10.631, -2.808, 23.104], [-7.045, -7.2, 23.18], [-1.445, -1.581, 23.176], [-8.172, -3.846, 23.152], [-9.308, -0.471, 23.161]]}}], "notes_on_the_results": {"notes": ["in cells 1 and 2 the two interfaces together are rich in the semiconductor's anions, as the search could choose among a face's endings and add atoms; a real contact with fewer to draw on could have another barrier", "at electron barriers under 0.14 eV the Fermi level is inside r²SCAN's own conduction band, whose electrons may hold the barrier up", "the search could add or remove atoms at the chemical potentials given, as if from a reservoir, and the interface energy includes what that gained; had the two crystals been their only source, with pure elements left over or the alloy's proportions shifted, the same cells would give 1.38 J/m², or less if those elements reacted in turn", "along (001) this ordered alloy is a stack of pure planes, and the search tried only three of each face's four endings, so which parent compound's layer meets the contact, and a surplus of up to a plane, may come from that limit or from only a slight preference"]}, "run_times": ["structure search with the learned potential PET-MAD, 2 runs (157 to 182 atoms): 1,007 to 1,055 s each on 16 vCPUs (AMD EPYC).", "r²SCAN relaxation in our DFT code (157 atoms): 462 s on 16 vCPUs (AMD EPYC).", "r²SCAN single point in our DFT code (157 atoms): 1,080 s on 60 vCPUs (Intel Xeon).", "r²SCAN relaxation in our DFT code (182 atoms): 243 s on 60 vCPUs (Intel Xeon).", "r²SCAN single point in our DFT code (182 atoms): 722 s on 60 vCPUs (Intel Xeon)."]}